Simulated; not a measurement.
{"material": "amorphous SiO₂/largely crystalline HfO₂ with an oxide layer of 75% Mg and 25% Sc", "family": "dipole layers between amorphous silica and largely crystalline hafnia", "design": {"dopant": "Mg", "codopant": "Sc", "share": 25}, "added_cations_1e14_per_cm2": {"Mg": 5.44, "Sc": 1.81}, "method": "Learned potentials made this structure. NEP89 quenched the two films, and PET-MAD relaxed them, and then, with every mass set to 25 u, melted the middle of the stack at 5000 K, held it at 3200 K for 4.5 ps, cooled it to 1400 K in 9 ps and then to 100 K, and relaxed it. r²SCAN at 500 eV (PAW, Γ point, dipole correction) then relaxed it for up to 12 steps, towards 0.12 eV/Å. Atoms tagged 0 stayed where the potentials put them, and those tagged 2 moved as one body. The undoped stacks' and crystalline oxides' values were calculated beforehand in the DFT code, with the same PAW files. A threshold shift is the vacuum step of a blank, which is the same stack with a layer of HfO₂, less this stack's.", "check_against_measurements": "This method missed its check: for six elements, differences between mean shifts were 0.32 V off, where 0.25 was allowed and predicting no change gives 0.44. That supports a large change's direction, and not its size. The other quantities are unchecked. Measured with Sc alone, in other stacks: −0.05 V for a whole film of its oxide, with fixed charge taken out (Adachi et al., ECS Transactions 11(4), 157, 2007).", "limits": "There is no silicon channel, gate metal or fixed charge, and the layer was put at the interface by hand. The potentials have no explicit long-range electrostatics. PET-MAD's energies favour large dipoles more than r²SCAN's do, so it probably exaggerates differences between layers. The slab's free faces can set its gap. The melt's height is fixed by an assumed volume for each oxide, which the added thickness mostly repeats.", "note": "This is one small glass. Its step scatters from glass to glass by 0.6 to 1.2 V, depending on the layer, so only the mean of many is a prediction. A state's shares are as the DFT code divides it among the atoms, and another division would give other shares.", "zero_of_the_shifts": "The blank only adds HfO₂ to HfO₂, which should shift nothing, yet its vacuum step lies 0.26 ± 0.05 V from that of the stack with no layer, for an unknown cause. So the zero of these shifts is unsure by about that much, and those from the blank were mostly more negative than the measured ones.", "threshold_shift_of_all_cells_V": {"mean": -0.385, "standard_error": 0.079, "cells": 128, "mean_from_the_stack_with_no_layer": -0.121}, "r2SCAN": {"vacuum_step_hafnia_less_silica_eV": -1.886, "slab_gap_eV": 3.869, "highest_filled_state_shares": {"O": 0.94, "Si": 0.03, "Hf": 0.01, "Mg": 0.02, "Sc": 0.0}, "lowest_empty_state_shares": {"O": 0.44, "Si": 0.01, "Hf": 0.5, "Mg": 0.05, "Sc": 0.0}, "threshold_shift_V": -0.5, "largest_force_left_eV_per_angstrom": 0.098, "dopants": {"Mg": {"effective_coordination_number": 3.76, "oxygen_bond_angstrom": 1.999, "share_of_its_oxygens_on_Si": 0.42, "share_of_its_oxygens_on_Hf": 0.79}, "Sc": {"effective_coordination_number": 4.67, "oxygen_bond_angstrom": 2.041, "share_of_its_oxygens_on_Si": 0.6, "share_of_its_oxygens_on_Hf": 0.4}}, "Si_O_Si_bridges": 40, "oxygens_on_one_Si": 16, "O_O_bonds": 0}, "structure_from_the_learned_potentials": {"cell_angstrom": [10.5, 10.5, 28.0], "elements": "O Si Si Si O O O Si O O O Si Si O Si O Si Si Si O Si O O Si O O O Si Si O O O O O Si O O Si O O Si O O O O Si O O Si O O O O Si O Si O O O Si Si O O Si O O O O O O O O Hf O O Hf O O O O Hf O O Hf Hf O Hf O O O Hf O Hf O O O O O Hf O Hf O O O Hf O O Hf O O Hf Hf O O Hf O O O O Hf Hf O O O O Hf O Hf O O Hf O O O Hf O O O Hf O Hf O O Hf Mg Mg O O O Sc Mg O O O O Mg Sc Mg Mg O O", "tags": "11100011111001000110111001011001110001011000001100101011000001110010000121212211121221122211111221212111221211112122221122111122221211222222112111111111111111111", "positions_angstrom": [[3.863, 4.035, 13.876], [6.709, 6.174, 11.668], [6.211, 7.689, 8.977], [1.159, 3.825, 5.846], [6.919, 7.622, 5.862], [6.469, 1.469, 6.083], [10.161, 4.275, 9.81], [8.92, 4.001, 10.817], [9.766, 0.719, 10.082], [6.561, 3.528, 13.987], [4.112, 9.171, 11.249], [8.874, 3.632, 6.171], [10.361, 4.846, 8.347], [4.334, 8.65, 18.298], [3.841, 4.795, 5.65], [1.033, 4.197, 7.433], [7.846, 0.888, 6.76], [8.145, 1.11, 9.893], [4.443, 9.966, 9.913], [4.77, 3.497, 5.251], [10.214, 4.7, 13.458], [5.279, 2.685, 12.045], [1.308, 4.406, 13.565], [8.081, 8.376, 6.745], [1.217, 0.791, 8.083], [9.806, 6.278, 13.557], [1.856, 8.238, 7.263], [4.771, 9.949, 14.802], [0.554, 10.444, 9.31], [8.982, 2.022, 6.465], [10.392, 9.069, 8.715], [6.18, 6.827, 10.297], [5.795, 9.199, 9.439], [10.09, 3.443, 17.204], [2.26, 1.358, 6.98], [3.602, 4.779, 7.249], [3.718, 9.927, 8.473], [5.318, 3.974, 13.119], [2.317, 4.683, 5.057], [8.12, 2.72, 10.217], [4.059, 2.486, 10.948], [7.567, 8.204, 8.305], [1.594, 2.268, 5.831], [10.159, 4.002, 5.22], [4.715, 6.122, 5.328], [6.066, 3.047, 6.134], [7.073, 7.267, 12.737], [4.409, 1.067, 10.287], [0.318, 7.854, 7.739], [0.245, 6.421, 8.513], [1.608, 10.225, 10.458], [8.157, 9.908, 6.204], [2.732, 2.682, 11.903], [4.162, 3.597, 8.191], [0.792, 10.396, 13.119], [5.584, 5.04, 18.183], [7.372, 3.883, 5.61], [3.384, 2.216, 7.792], [7.768, 0.681, 8.346], [3.17, 9.232, 7.097], [5.41, 7.195, 6.338], [4.062, 3.665, 9.81], [9.73, 3.816, 12.2], [2.468, 3.257, 13.448], [5.585, 6.609, 7.853], [2.811, 0.039, 6.204], [2.104, 2.057, 14.441], [9.612, 7.793, 6.618], [8.996, 4.578, 7.494], [4.389, 8.449, 6.406], [5.712, 3.369, 7.706], [7.414, 0.466, 11.192], [4.222, 10.422, 22.514], [1.993, 0.2, 17.102], [5.694, 10.423, 21.129], [6.066, 1.66, 17.138], [2.93, 8.68, 22.886], [8.214, 6.921, 20.935], [9.331, 4.24, 14.758], [4.732, 0.589, 15.962], [1.497, 0.188, 14.949], [8.218, 3.422, 20.936], [1.935, 8.632, 19.292], [4.222, 3.423, 22.517], [6.806, 5.175, 21.42], [7.082, 1.413, 15.355], [0.706, 5.148, 17.583], [5.689, 6.924, 21.127], [0.123, 1.672, 22.937], [0.123, 8.674, 22.939], [8.819, 2.39, 15.39], [10.32, 6.413, 16.435], [0.762, 1.818, 17.634], [5.108, 3.602, 17.542], [7.935, 7.54, 16.537], [2.969, 10.424, 20.928], [5.37, 8.671, 22.942], [4.392, 1.394, 18.574], [9.474, 3.422, 22.517], [5.481, 6.314, 17.17], [1.556, 5.177, 21.415], [7.076, 8.532, 19.256], [9.543, 5.269, 18.836], [4.298, 5.206, 19.188], [1.559, 1.674, 21.414], [0.438, 6.926, 21.124], [2.534, 6.43, 17.028], [6.809, 1.673, 21.422], [10.323, 1.133, 15.927], [1.722, 5.416, 19.321], [10.396, 8.23, 13.384], [8.357, 10.388, 18.908], [5.694, 3.424, 21.13], [9.642, 1.524, 18.811], [1.558, 8.675, 21.412], [0.443, 10.424, 21.123], [0.121, 5.174, 22.939], [5.368, 5.174, 22.943], [1.468, 7.82, 12.384], [3.461, 3.19, 18.873], [9.472, 6.923, 22.516], [8.22, 10.417, 20.936], [6.928, 4.974, 19.096], [9.579, 8.914, 18.47], [7.613, 3.117, 17.025], [3.111, 10.269, 18.728], [2.967, 3.425, 20.933], [9.477, 10.42, 22.516], [8.18, 5.175, 22.89], [8.183, 1.675, 22.891], [3.103, 6.988, 18.85], [2.927, 5.179, 22.886], [2.099, 3.424, 17.461], [3.235, 9.801, 14.206], [6.808, 8.673, 21.42], [2.962, 6.932, 20.93], [0.442, 3.425, 21.124], [2.93, 1.676, 22.885], [4.219, 6.925, 22.515], [5.371, 1.673, 22.942], [6.32, 8.374, 17.327], [8.958, 9.217, 12.565], [8.18, 8.672, 22.893], [8.553, 3.452, 18.754], [9.652, 0.485, 12.197], [7.017, 9.145, 12.269], [5.089, 8.491, 15.565], [8.785, 1.673, 13.494], [5.46, 5.296, 12.241], [6.82, 1.541, 13.298], [9.913, 8.281, 16.702], [7.085, 1.739, 19.208], [5.84, 10.216, 13.589], [7.894, 5.19, 11.106], [1.938, 1.627, 19.33], [8.721, 6.077, 15.358], [2.392, 9.467, 12.103], [4.011, 6.874, 15.877], [8.743, 7.103, 19.06], [0.384, 8.939, 15.216], [7.013, 10.294, 17.385]]}, "structure_after_r2SCAN": {"cell_angstrom": [10.5, 10.5, 28.0], "elements": "O Si Si Si O O O Si O O O Si Si O Si O Si Si Si O Si O O Si O O O Si Si O O O O O Si O O Si O O Si O O O O Si O O Si O O O O Si O Si O O O Si Si O O Si O O O O O O O O Hf O O Hf O O O O Hf O O Hf Hf O Hf O O O Hf O Hf O O O O O Hf O Hf O O O Hf O O Hf O O Hf Hf O O Hf O O O O Hf Hf O O O O Hf O Hf O O Hf O O O Hf O O O Hf O Hf O O Hf Mg Mg O O O Sc Mg O O O O Mg Sc Mg Mg O O", "tags": "11100011111001000110111001011001110001011000001100101011000001110010000121212211121221122211111221212111221211112122221122111122221211222222112111111111111111111", "positions_angstrom": [[4.029, 3.756, 13.908], [6.827, 6.032, 11.715], [6.26, 7.601, 8.998], [1.159, 3.825, 5.846], [6.919, 7.622, 5.862], [6.469, 1.469, 6.083], [10.186, 4.231, 9.794], [9.002, 3.846, 10.821], [9.796, 0.686, 10.061], [6.723, 3.27, 13.948], [4.174, 9.187, 11.233], [8.874, 3.632, 6.171], [10.361, 4.846, 8.347], [4.663, 8.051, 18.167], [3.841, 4.795, 5.65], [1.033, 4.197, 7.433], [7.846, 0.888, 6.76], [8.166, 1.029, 9.893], [4.501, 9.938, 9.876], [4.77, 3.497, 5.251], [10.376, 4.29, 13.438], [5.421, 2.581, 11.959], [1.454, 3.971, 13.627], [8.081, 8.376, 6.745], [1.217, 0.791, 8.083], [9.945, 5.859, 13.546], [1.856, 8.238, 7.263], [4.975, 9.364, 14.696], [0.576, 10.426, 9.292], [8.982, 2.022, 6.465], [10.392, 9.069, 8.715], [6.343, 6.724, 10.323], [5.789, 9.081, 9.438], [10.388, 2.859, 17.082], [2.26, 1.358, 6.98], [3.602, 4.779, 7.249], [3.718, 9.927, 8.473], [5.484, 3.772, 13.11], [2.317, 4.683, 5.057], [8.132, 2.631, 10.211], [4.175, 2.403, 10.896], [7.567, 8.204, 8.305], [1.594, 2.268, 5.831], [10.159, 4.002, 5.22], [4.715, 6.122, 5.328], [6.066, 3.047, 6.134], [7.252, 7.118, 12.766], [4.571, 1.04, 10.168], [0.318, 7.854, 7.739], [0.245, 6.421, 8.513], [1.609, 10.164, 10.452], [8.157, 9.908, 6.204], [2.882, 2.455, 11.899], [4.162, 3.597, 8.191], [0.935, 10.03, 13.058], [5.902, 4.434, 18.043], [7.372, 3.883, 5.61], [3.384, 2.216, 7.792], [7.768, 0.681, 8.346], [3.17, 9.232, 7.097], [5.41, 7.195, 6.338], [4.09, 3.637, 9.818], [9.886, 3.497, 12.127], [2.663, 2.882, 13.483], [5.585, 6.609, 7.853], [2.811, 0.039, 6.204], [2.393, 1.597, 14.399], [9.612, 7.793, 6.618], [8.996, 4.578, 7.494], [4.389, 8.449, 6.406], [5.712, 3.369, 7.706], [7.43, 0.322, 11.15], [4.546, 9.784, 22.362], [2.218, -0.418, 16.967], [6.019, 9.785, 20.977], [6.344, 1.042, 17.085], [3.254, 8.041, 22.734], [8.539, 6.283, 20.783], [9.522, 3.755, 14.722], [5.003, -0.17, 16.019], [1.712, -0.328, 14.849], [8.542, 2.784, 20.784], [2.276, 8.002, 19.132], [4.546, 2.784, 22.365], [7.13, 4.537, 21.269], [7.206, 1.029, 15.22], [1.028, 4.545, 17.455], [6.014, 6.285, 20.975], [0.447, 1.034, 22.785], [0.447, 8.036, 22.788], [9.039, 1.88, 15.308], [10.659, 5.855, 16.353], [1.039, 1.226, 17.511], [5.405, 2.996, 17.417], [8.242, 6.917, 16.602], [3.293, 9.785, 20.776], [5.694, 8.033, 22.79], [4.68, 0.803, 18.487], [9.798, 2.784, 22.365], [5.786, 5.708, 17.033], [1.88, 4.539, 21.263], [7.356, 7.971, 19.099], [9.871, 4.664, 18.719], [4.641, 4.598, 19.076], [1.884, 1.036, 21.262], [0.762, 6.288, 20.972], [2.879, 5.791, 16.888], [7.134, 1.034, 21.27], [10.542, 0.597, 15.803], [2.078, 4.763, 19.174], [10.42, 7.832, 13.172], [8.685, 9.765, 18.763], [6.018, 2.785, 20.978], [9.948, 0.931, 18.713], [1.883, 8.037, 21.261], [0.767, 9.786, 20.972], [0.445, 4.536, 22.788], [5.692, 4.536, 22.791], [1.449, 7.466, 12.114], [3.748, 2.607, 18.728], [9.796, 6.285, 22.365], [8.544, 9.778, 20.784], [7.25, 4.367, 18.954], [9.925, 8.314, 18.38], [7.903, 2.514, 16.975], [3.404, 9.662, 18.559], [3.291, 2.787, 20.781], [9.801, 9.782, 22.364], [8.505, 4.537, 22.738], [8.507, 1.037, 22.74], [3.458, 6.37, 18.691], [3.251, 4.541, 22.734], [2.398, 2.801, 17.31], [3.423, 9.276, 14.122], [7.132, 8.035, 21.268], [3.287, 6.294, 20.779], [0.766, 2.787, 20.972], [3.255, 1.038, 22.734], [4.543, 6.287, 22.363], [5.695, 1.034, 22.791], [6.572, 7.854, 17.154], [9.135, 8.949, 12.252], [8.505, 8.034, 22.741], [8.889, 2.858, 18.649], [9.878, 0.222, 12.09], [7.182, 8.944, 12.125], [5.35, 7.854, 15.351], [8.918, 1.313, 13.391], [5.57, 5.186, 12.354], [6.932, 1.251, 13.216], [10.312, 7.72, 16.613], [7.373, 1.076, 19.081], [5.99, 9.86, 13.511], [7.997, 5.017, 11.22], [2.237, 1.005, 19.182], [8.979, 5.554, 15.385], [2.402, 9.131, 11.95], [4.344, 6.14, 15.651], [8.954, 6.481, 18.83], [0.534, 8.44, 15.015], [7.432, 9.706, 17.161]]}, "run_times": ["melt and quench of 2 cells with the learned potential PET-MAD, 64 runs (161 atoms): 1,972 to 5,791 s each on 4 vCPUs (AMD EPYC, Intel Xeon).", "r²SCAN relaxation, 128 runs (161 atoms): 85 to 767 s each on 16 vCPUs (AMD EPYC, Intel Xeon).", "HSE06 single point, 4 runs (161 atoms): 411 to 1,130 s each on 16 vCPUs (AMD EPYC, Intel Xeon)."]}